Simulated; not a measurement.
{"formula": "CeGa2Al2", "space_group": "I4/mmm", "property": "orbital make-up of the electronic states", "method": {"name": "r²SCAN, with Löwdin's projections of the states", "program": "our DFT code", "known_error": "In our tests on 61 crystals, our DFT code and VASP agreed within 0.05 eV on a centre and 1 point on a share nine times in ten, but another choice of orbitals often changes a share by 10 to 60% of itself, and typically moves a centre by 0.1 eV, or by 0.3 for an early metal's d and 0.7 for a metal's p."}, "notes": ["Our DFT code projects the states on free atoms' orbitals, made orthogonal by Löwdin's method, and our own script averages over energy, so counts and shares are approximate.", "A shell's centre is the mean energy of the middle 80% of its filled states, over all its element's atoms, and its marks are the means around their 10% and 90% points. Its count includes its share of the bonds, so a formally empty shell has one too.", "Energies are from the Fermi level, and states are counted down to −12 eV, or −17 for Ce 5d, Ga 4s, Ga 4p and Al 3p. A shell may have gaps between its marks, so its centre is a mean and needn't be a level. Weight in a distant band can pull a mark far out, and the centre too.", "Densities of states are of both spins, and are converged to about 5%, except beside narrow peaks and in dips. Those at the Fermi level are averaged over about 0.1 eV, so beside a steep edge they take in its tail.", "The rest of the states lies in shells that aren't named, such as most elements' outer s, or in no orbital, as between the atoms. Most metals' empty p shells aren't projected on, so their neighbours' counts and shares take in part of that weight.", "The d shell of Ce is wide enough to take in part of the neighbours' states, so its weight in the filled states and at the Fermi level can be too high.", "These states are calculated without spin–orbit coupling, which would split Ce 4f.", "The remaining notes are on the crystal's structure and ground state.", "r²SCAN leaves the 4f electron of trivalent Ce at the Fermi level, which can make an insulator a metal. A partly filled 4f shell has several states in r²SCAN, and a calculation can end in one that is up to 0.1 eV per atom above the lowest.", "r²SCAN can give a metal moments that are too large, or that the real one lacks, and can choose the wrong order."], "caution": "The crystal's structure or ground state is in some doubt; see the notes after the results.", "structure": {"cell": {"a": 4.216, "c": 11.129}, "sites": [["Ce", "2a", 0, 0, 0], ["Ga", "4e", 0, 0, 0.3871], ["Al", "4d", 0, 0.5, 0.25]], "relaxed_in": "r²SCAN", "starting_structure": "a calculated one from the Materials Project"}, "values": {"filled_shells": {"Ce 5d": {"electrons_per_atom": 2.2, "centre_eV": -2.5, "lower_mark_eV": -7.2, "upper_mark_eV": -0.3}, "Ce 4f": {"electrons_per_atom": 1.2, "centre_eV": -0.31, "lower_mark_eV": -1.3, "upper_mark_eV": -0.1}, "Ga 4s": {"electrons_per_atom": 1.0, "centre_eV": -7.09, "lower_mark_eV": -9.7, "upper_mark_eV": -2.1}, "Ga 4p": {"electrons_per_atom": 2.3, "centre_eV": -3.38, "lower_mark_eV": -7.1, "upper_mark_eV": -1.0}, "Al 3p": {"electrons_per_atom": 1.9, "centre_eV": -4.12, "lower_mark_eV": -8.7, "upper_mark_eV": -1.2}}, "states_at_the_fermi_level_per_eV_per_atom": 0.54, "mean_states_per_eV_per_atom_in_ranges_from_the_fermi_level": {"−1.5 to 0 eV": 0.45, "−0.3 to 0 eV": 0.89, "0 to 0.3 eV": 0.45, "0 to 1.5 eV": 1.22}, "shares_at_the_fermi_level_percent": {"Ce 4f": 31, "Ce 5d": 24, "Ga 4p": 20, "Al 3p": 11, "Ga 4s": 7, "the rest": 7}, "states_at_the_fermi_level_per_eV_per_atom_of_its_element": {"Ce 5d": 0.65, "Ce 4f": 0.82, "Ga 4s": 0.097, "Ga 4p": 0.27, "Al 3p": 0.14}}, "ground_state": {"method": "r²SCAN", "program": "our DFT code", "energy_above_hull_meV_per_atom": 0, "magnetic_order": "ferromagnetic", "kind_of_order_is_decided_in_this_method": false}, "notes_on_the_results": {"notes": ["Within 1.5 eV of the Fermi level the density of states, per eV and atom and averaged over about 0.1 eV, is highest (2.82) at the upper end of that range. Within 1.5 eV of the Fermi level it is lowest (0.21) at −0.95 eV.", "The remaining notes are on the crystal's structure and ground state.", "The magnetic order is undecided, since the lowest states are too close to rank with confidence.", "A distortion to a lower symmetry strains the crystal by up to 0.2%, which is averaged out in the structure that is given."]}, "run_times": {"this_property": ["Our DFT code, r²SCAN single point with density of states (10 atoms, 405 k-points, 2,601-point k-mesh for the density of states, spin-polarised): 4.0 min on 16 vCPUs (AMD EPYC)."]}}